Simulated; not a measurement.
{"formula": "Pd15CuBi4", "space_group": "P4/mmm", "property": "optical response and colour of a metal", "method": {"name": "r²SCAN", "program": "dft", "known_error": "In our tests on 21 metals, its reflectance near 633 nm missed the measured one by 4 percentage points in the median, but by 19 to 28 in copper, TiN and AuAl₂, and in an earlier test by 38 in VN."}, "notes": ["The spectrum is that of independent particles, without local fields or spin–orbit coupling. The free electrons' damping isn't calculated, but taken as 0.1 eV. The transitions between bands are smeared by 0.1 eV, and their lifetimes, which would smooth peaks and dips, are left out.", "A reflectance is a flat surface's at normal incidence, and the colour is that of its mirror reflection in daylight. They and ε are means over polarisations. The film is free-standing and has that mean ε, and the sunlight is AM1.5G. The sphere is far smaller than the wavelength, and a value for a range is a mean over photon energy.", "The lowest plasmon is taken as the first energy at which ε₁ rises through zero with an ε₂ under 2, or under 5 if that zero is sharp."], "values": {"unscreened_plasma_energy_of_free_electrons_eV": 2.36, "least_unscreened_plasma_energy_over_polarisations_eV": 1.81, "polarisation_of_plasmon_and_onset": "across c", "lowest_plasmon_eV": null, "interband_onset_eV": null, "reflectance_percent": {"450 nm": 64, "550 nm": 66, "633 nm": 66, "650 nm": 66}, "permittivity_at_633_nm": {"ε1": -7.2, "ε2": 36}, "interband_ε2": {"0.5 eV": 65, "0.75 eV": 57, "1 eV": 52, "1.25 eV": 41, "1.5 eV": 38, "2 eV": 35, "3 eV": 12, "5 eV": 6.8}, "plasmonic_quality_−ε1/ε2_at_633_nm": 0.2, "colour_CIELAB": {"L*": 85, "a*": 0, "b*": 2, "C*": 2}, "sunlight_absorbed_by_an_opaque_piece_percent": 36, "daylight_through_a_10_nm_film_percent": 15, "width_of_hyperbolic_range_eV": 0.0, "absorption_of_a_small_sphere_in_water_um2_per_um3": {"400 to 700 nm": 12, "700 to 1350 nm": 3.4}, "mean_interband_ε2_from_800_to_2500_nm": 50}, "structure": {"cell": {"a": 4.074, "c": 20.04}, "sites": [["Pd", "1a", 0, 0, 0], ["Pd", "2e", 0, 0.5, 0.5], ["Pd", "2g", 0, 0, 0.197], ["Pd", "2g", 0, 0, 0.399], ["Pd", "4i", 0, 0.5, 0.0892], ["Pd", "4i", 0, 0.5, 0.2955], ["Cu", "1c", 0.5, 0.5, 0], ["Bi", "2h", 0.5, 0.5, 0.1838], ["Bi", "2h", 0.5, 0.5, 0.3952]], "relaxed_in": "r²SCAN", "starting_structure": "a calculated one from the Alexandria database"}, "ground_state": {"method": "r²SCAN", "program": "dft", "energy_above_hull_meV_per_atom": 12, "magnetic_order": "none"}, "notes_on_the_results": {"notes": ["The free electrons' plasma energy is 2.36 eV (2.6 across c and 1.8 along c). The plasmon is given for light polarised across c, where the crystal conducts best. That polarisation's ε₁ first rises through zero at 0.35 eV, but with an ε₂ of 83 that is too damped to count as a plasmon. That polarisation has no plasmon up to 24 eV.", "For light polarised across c, the ε₂ of the transitions between bands is already over 1 at 0.3 eV, the lowest energy that is looked at, so no onset is given.", "The absorption of a small sphere of it in water has no strong, clear peak between 0.5 and 5 eV, but rises to 69 μm² per μm³ by 5 eV. The sphere's plasmon needs ε₁ near −3.5 and a small ε₂.", "From 1.08 eV to 1.25 eV, ε₁ is negative for one polarisation and positive for another, and that is the widest of several such stretches. But to count as hyperbolic it has to be larger in size than ε₂ in both, and no such range is 0.05 eV wide. Within that stretch it comes nearest at 1.16 eV, where ε is 8.5 + 43i across c and −1.2 + 48i along c."]}, "run_times": {"this_property": ["r²SCAN single point with independent-particle optics (20 atoms, 256 k-points, 128-point k-mesh for the optics, 353 bands, k·p interpolation between the k-points): 4.9 min on 16 vCPUs (Intel Xeon)."]}}